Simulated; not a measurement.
{"formula": "La2NiAu2", "space_group": "C2/m", "property": "electric field gradients and quadrupole couplings", "method": {"name": "r²SCAN", "program": "our DFT code", "known_error": "These runs use's own PAW data, which differ from the ground state's."}, "notes": ["The gradients are for atoms at rest. Vzz is the tensor's principal value of largest size. A coupling is the size of eQVzz/h, for the isotope's tabulated quadrupole moment Q (Stone, IAEA, INDC(NDS)-0833, 2021). A site's number counts its element's sites in the structure's order.", "Spin–orbit coupling is left out, which can move the gradients at and beside Au. In our tests it moved some heavy elements' by next to nothing, and Bi's in Bi₂Se₃ by over half."], "caution": "Some of these results are doubtful; see the notes after them.", "structure": {"cell": {"a": 11.276, "b": 4.038, "c": 11.847, "beta": 116.16}, "sites": [["La", "4i", 0.0543, 0, 0.3571], ["La", "4i", 0.192, 0, 0.1155], ["Ni", "4i", 0.2861, 0, 0.6958], ["Au", "4i", 0.3633, 0, 0.4143], ["Au", "4i", 0.4718, 0, 0.1175]], "relaxed_in": "r²SCAN", "starting_structure": "a calculated one from the Alexandria database"}, "values": {"sites": {"La1": {"Vzz_1e21_V_per_m2": -2.52, "asymmetry": 0.43, "isotope": "139La", "quadrupole_coupling_size_MHz": 12.6, "highest_NQR_line_MHz": 2.64}, "La2": {"Vzz_1e21_V_per_m2": -4.49, "asymmetry": 0.29, "isotope": "139La", "quadrupole_coupling_size_MHz": 22.4, "highest_NQR_line_MHz": 4.75}, "Ni": {"Vzz_1e21_V_per_m2": 6.21, "asymmetry": 0.98, "isotope": "61Ni", "quadrupole_coupling_size_MHz": 24.3, "highest_NQR_line_MHz": 14.0}, "Au1": {"Vzz_1e21_V_per_m2": 26.1, "asymmetry": 0.6, "Vzz_axis": "at 85° to its shortest bond (to Ni)", "isotope": "197Au", "quadrupole_coupling_size_MHz": 345, "highest_NQR_line_MHz": 183}, "Au2": {"Vzz_1e21_V_per_m2": -28.5, "asymmetry": 0.27, "Vzz_axis": "towards a neighbouring Ni", "isotope": "197Au", "quadrupole_coupling_size_MHz": 376, "highest_NQR_line_MHz": 190}}}, "ground_state": {"method": "r²SCAN", "program": "our DFT code", "energy_above_hull_meV_per_atom": 30, "magnetic_order": "none"}, "notes_on_the_results": {"notes": ["By Löwdin's projections in our DFT code, Au1's d orbitals hold 9.62 electrons, and dxy + dx²−y² − (dxz + dyz)/2 − dz² is 0.00, with z along the axis of Vzz; Au2's d orbitals hold 9.59 electrons, and dxy + dx²−y² − (dxz + dyz)/2 − dz² is +0.03, with z along the axis of Vzz. These counts move charge from anions to cations, so they compare only between sites with like neighbours, and to about 0.03 electron. A positive imbalance makes Vzz more positive, but uneven p orbitals, which aren't counted, often outweigh it.", "The gradient at Au1 and Au2 is less sure than the known error says. Those of linear gold(I) were 11 to 38% too small, and those of square-planar gold(III) up to 1.9 mm/s off, most of all where the measured one is near zero.", "The gradient at Ni is less sure than the known error says. In our repeats of gradients over 0.3 × 10²¹ V/m² that passed our other checks, our DFT code's and VASP's sizes differed by over a quarter at 17 of 48 sites of Ni, against 4% of the sites of most other elements.", "At La1, La2 and Ni, a coarser mesh of k-points may change the gradient by up to a quarter, or by 0.04 × 10²¹ V/m² where it is small.", "Where the asymmetry is near 1, Vzz's sign and axis say little."]}, "run_times": {"this_property": ["Our DFT code, r²SCAN single point with electric field gradients (10 atoms, 1,800 k-points): 75 s on 16 vCPUs (Intel Xeon).", "Our DFT code, r²SCAN single point with electric field gradients on a coarser k-mesh as a check (10 atoms, 960 k-points): 74 s on 16 vCPUs (Intel Xeon).", "Our DFT code, r²SCAN single point (10 atoms, 384 k-points): 27 s on 16 vCPUs (AMD EPYC).", "Together these used 47 vCPU-minutes."]}}